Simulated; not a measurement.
{"formula": "TaMo2", "space_group": "I4/mmm", "property": "electric field gradients and quadrupole couplings", "method": {"name": "r²SCAN", "program": "dft", "known_error": "In our tests on 74 crystals, 83 quadrupole couplings of various elements lay typically 10% from the measured ones, and within 25% four times in five, though small ones can be far off."}, "notes": ["The gradients are for atoms at rest. Vzz is the tensor's principal value of largest size. A coupling is the size of eQVzz/h, for the isotope's tabulated quadrupole moment Q (Stone, IAEA, INDC(NDS)-0833, 2021).", "Spin–orbit coupling is left out, which can move the gradients at and beside Ta. In our tests it moved some heavy elements' by next to nothing, and Bi's in Bi₂Se₃ by over half."], "caution": "Some of these results are doubtful; see the notes after them.", "values": {"sites": {"Ta": {"Vzz_1e21_V_per_m2": 0.95, "asymmetry": 0.0, "isotope": "181Ta", "quadrupole_coupling_size_MHz": 72.5, "highest_NQR_line_MHz": 15.5}, "Mo": {"Vzz_1e21_V_per_m2": 0.02}}}, "structure": {"cell": {"a": 3.188, "c": 9.633}, "sites": [["Ta", "2a", 0, 0, 0], ["Mo", "4e", 0, 0, 0.3292]], "relaxed_in": "r²SCAN", "starting_structure": "a calculated one from the Open Quantum Materials Database"}, "ground_state": {"method": "r²SCAN", "program": "dft", "energy_above_hull_meV_per_atom": 0, "magnetic_order": "none"}, "notes_on_the_results": {"notes": ["At Mo, a coarser mesh of k-points changes the gradient by 141%.", "By Löwdin's projections, Mo's d orbitals hold 5.31 electrons, and dxy + dx²−y² − (dxz + dyz)/2 − dz² is −0.01, with z along the axis of Vzz. These counts move charge from anions to cations, so they compare only between sites with like neighbours, and to about 0.03 electron. A positive imbalance makes Vzz more positive, but uneven p orbitals, which aren't counted, often outweigh it.", "At Ta, a coarser mesh of k-points may change the gradient by up to a quarter, or by 0.04 × 10²¹ V/m² where it is small.", "At Mo the asymmetry comes out as 0.00, with Vzz along c, and 95Mo's coupling and highest NQR line as 0.0092 and 0.0028 MHz. Only Vzz is given as a value, and it shows only that the gradient is near zero, since in a metal so small a one may be mostly the k-mesh's noise."]}, "run_times": {"this_property": ["r²SCAN single point with electric field gradients (3 atoms, 21,600 k-points): 9 s on 16 vCPUs (AMD EPYC).", "r²SCAN single point with electric field gradients (3 atoms, 7,776 k-points): 9 s on 4 vCPUs (AMD EPYC).", "r²SCAN single point (3 atoms, 4,608 k-points): 10 s on 4 vCPUs (AMD EPYC).", "Together these used 3.7 vCPU-minutes."]}}